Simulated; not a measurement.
{"series": "HfO2 with 2n La on cation sites and n anion vacancies, in a cell of 32 formula units, with the dopants filling adjacent cation planes in turn, normal to the polar phase's c axis, stress-free", "what_changes": "the number n", "about": "These values are gathered from the members' own records, and the series may have further members that aren't given here. A pair of members is compared in the methods that have both. The methods disagree on it if two put it in opposite orders, each by more than any stated margin, and it's otherwise too close to tell if one is within that margin. Signs are counted likewise. A percentage is null where the mean size is within the margin. Agreement between methods doesn't show that they're right.", "quantities": [{"quantity": "the monoclinic (P2₁/c) phase's energy over the polar phase's, in meV per formula unit", "methods_and_checks": ["DFT, from structures that the learned potential PET-MAD proposed. Each semilocal functional has its own relaxations, and any other method is a single point on those of r²SCAN+rVV10. The nearest checks against measurements follow, for r²SCAN+rVV10. The tetragonal phase's energy over the monoclinic's at 0 K, against the heats of that change in hot HfO2 and ZrO2: 28% too high on 2 values (mark 30%); the change is 98% off. This missed our marks. Whether the dopants with which one lab found a high remanent polarisation (Y, La, Sr, Ba, Nd, Sm and Er) favour polar over monoclinic HfO2, at 6.25%, more than those with a low one (Al, Ga, In, Mg, Co and Ni): 42 of 42 pairs go the right way. This met our marks. The order within either group wasn't tested. Which way HfO2's phases move with more Y, Sr, Ba, Mg or Ce, against experiment: 5 of 6 go the right way. This met our marks. The wrong one is Mg's."], "members": [{"member": "n = 0 (Hf32O64)", "r²SCAN+rVV10": -44.2, "r²SCAN": -61.7, "PBEsol": -60.8, "LDA": -49.6, "HSE06": -69.3, "RPA@r²SCAN": -45.1}, {"member": "n = 1 (Hf30La2O63)", "r²SCAN+rVV10": -12.6, "r²SCAN": -30.6, "PBEsol": -30.5, "LDA": -17.4, "HSE06": -41.0}, {"member": "n = 2 (Hf28La4O62)", "note": "Its own record lists a doubt. The cell that is listed as the polar phase is strongly distorted, and lies 31% of the way to the antipolar phase.", "r²SCAN": -11.3, "PBEsol": -5.0, "LDA": 11.1, "HSE06": -19.3}]}, {"quantity": "the tetragonal (P4₂/nmc) phase's energy over the polar phase's, in meV per formula unit", "methods_and_checks": ["DFT, from structures that the learned potential PET-MAD proposed. Each semilocal functional has its own relaxations, and any other method is a single point on those of r²SCAN+rVV10. The nearest checks against measurements follow, for r²SCAN+rVV10. The tetragonal phase's energy over the monoclinic's at 0 K, against the heats of that change in hot HfO2 and ZrO2: 28% too high on 2 values (mark 30%); the change is 98% off. This missed our marks. Whether the dopants with which one lab found a high remanent polarisation (Y, La, Sr, Ba, Nd, Sm and Er) favour polar over monoclinic HfO2, at 6.25%, more than those with a low one (Al, Ga, In, Mg, Co and Ni): 42 of 42 pairs go the right way. This met our marks. The order within either group wasn't tested. Which way HfO2's phases move with more Y, Sr, Ba, Mg or Ce, against experiment: 5 of 6 go the right way. This met our marks. The wrong one is Mg's."], "members": [{"member": "n = 0 (Hf32O64)", "r²SCAN+rVV10": 81.3, "r²SCAN": 82.7, "PBEsol": 75.3, "LDA": 68.3, "HSE06": 77.2, "RPA@r²SCAN": 74.4}, {"member": "n = 1 (Hf30La2O63)", "note": "Its own record lists a doubt. The cell that is listed as tetragonal is so only on average. It has distorted with the cell's own period, and only 27% of the Hf and Zr that could have eight bonds keep them. An undistorted tetragonal phase would lie higher.", "r²SCAN+rVV10": 7.1, "r²SCAN": 8.6, "LDA": 0.1, "HSE06": 4.5}, {"member": "n = 2 (Hf28La4O62)", "note": "Its own record lists a doubt. The cell that is listed as the polar phase is strongly distorted, and lies 31% of the way to the antipolar phase. The cell that is listed as tetragonal is so only on average. It has distorted with the cell's own period, and only 48% of the Hf and Zr that could have eight bonds keep them. An undistorted tetragonal phase would lie higher.", "r²SCAN": -25.8, "PBEsol": -22.5, "LDA": -26.5, "HSE06": -28.0}]}, {"quantity": "the polar phase's gap, in eV", "methods_and_checks": ["DFT, from structures that the learned potential PET-MAD proposed. Each semilocal functional has its own relaxations, and any other method is a single point on those of r²SCAN+rVV10. The gap counts a defect's level. The nearest checks against measurements follow. The HSE06 gap, against a film of Hf0.5Zr0.5O2: 6% too high on 1 value (mark 10%). This met our marks."], "members": [{"member": "n = 0 (Hf32O64)", "r²SCAN+rVV10": 4.98, "r²SCAN": 4.98, "PBEsol": 4.38, "LDA": 4.37, "HSE06": 6.14, "G₀W₀@r²SCAN": 6.47}, {"member": "n = 1 (Hf30La2O63)", "r²SCAN+rVV10": 3.69, "r²SCAN": 3.73, "PBEsol": 3.26, "LDA": 3.24, "HSE06": 4.76}, {"member": "n = 2 (Hf28La4O62)", "note": "Its own record lists a doubt. The cell that is listed as the polar phase is strongly distorted, and lies 31% of the way to the antipolar phase.", "r²SCAN+rVV10": 4.19, "r²SCAN": 4.24, "PBEsol": 3.73, "LDA": 3.7, "HSE06": 5.34}], "agreement": {"margin": 0.03, "all methods": {"on_each_member's_sign": {"agree": 3, "disagree": 0}, "on_each_pair's_order": {"agree": 3, "disagree": 0}}, "r²SCAN against r²SCAN+rVV10": {"on_each_member's_sign": {"agree": 3, "disagree": 0}, "on_each_pair's_order": {"agree": 3, "disagree": 0}, "mean_difference": 0.03, "mean_absolute_difference_as_percent_of_the_mean_size": 0.7, "mean_absolute_difference_in_changes_between_members_as_percent_of_their_mean_size": 3.9}, "PBEsol against r²SCAN+rVV10": {"on_each_member's_sign": {"agree": 3, "disagree": 0}, "on_each_pair's_order": {"agree": 3, "disagree": 0}, "mean_difference": -0.497, "mean_absolute_difference_as_percent_of_the_mean_size": 11.6, "mean_absolute_difference_in_changes_between_members_as_percent_of_their_mean_size": 13.2}, "LDA against r²SCAN+rVV10": {"on_each_member's_sign": {"agree": 3, "disagree": 0}, "on_each_pair's_order": {"agree": 3, "disagree": 0}, "mean_difference": -0.517, "mean_absolute_difference_as_percent_of_the_mean_size": 12.1, "mean_absolute_difference_in_changes_between_members_as_percent_of_their_mean_size": 12.4}, "HSE06 against r²SCAN+rVV10": {"on_each_member's_sign": {"agree": 3, "disagree": 0}, "on_each_pair's_order": {"agree": 3, "disagree": 0}, "mean_difference": 1.13, "mean_absolute_difference_as_percent_of_the_mean_size": 26.3, "mean_absolute_difference_in_changes_between_members_as_percent_of_their_mean_size": 7.0}}}, {"quantity": "the barrier to uniform reversal by the tetragonal structure, in meV per formula unit", "methods_and_checks": ["DFT, from structures that the learned potential PET-MAD proposed. Each semilocal functional has its own relaxations, and any other method is a single point on those of r²SCAN+rVV10. A barrier is its top over the starting state, so it leaves out the larger climb from any lower structure on the way. Barriers have no measured values. The nearest checks against measurements follow, for r²SCAN+rVV10. The steepest slope of a uniform reversal's energy against its polarisation, on the route where it's least, against the coercive fields along c of (111) HfO2 films with Ce, Y or Zr: 7.7 times as large on 5 values (mark 50%). This missed our marks. Films switch by nuclei and moving walls."], "members": [{"member": "n = 0 (Hf32O64)", "r²SCAN+rVV10": 85.6, "r²SCAN": 84.6, "PBEsol": 79.8, "LDA": 78.9, "HSE06": 80.2, "RPA@r²SCAN": 83.9}, {"member": "n = 1 (Hf30La2O63)", "r²SCAN+rVV10": 74.9, "r²SCAN": 67.7, "PBEsol": 67.2, "LDA": 67.9, "HSE06": 61.5}, {"member": "n = 2 (Hf28La4O62)", "note": "Its own record lists a doubt. The cell that is listed as the polar phase is strongly distorted, and lies 31% of the way to the antipolar phase.", "r²SCAN": 107.2, "PBEsol": 104.1, "LDA": 111.7, "HSE06": 99.6}]}, {"quantity": "the barrier to uniform reversal across the cation planes, in meV per formula unit", "methods_and_checks": ["DFT, from structures that the learned potential PET-MAD proposed. Each semilocal functional has its own relaxations, and any other method is a single point on those of r²SCAN+rVV10. A barrier is its top over the starting state, so it leaves out the larger climb from any lower structure on the way. Barriers have no measured values. The nearest checks against measurements follow, for r²SCAN+rVV10. The steepest slope of a uniform reversal's energy against its polarisation, on the route where it's least, against the coercive fields along c of (111) HfO2 films with Ce, Y or Zr: 7.7 times as large on 5 values (mark 50%). This missed our marks. Films switch by nuclei and moving walls."], "members": [{"member": "n = 0 (Hf32O64)", "r²SCAN+rVV10": 167.7, "r²SCAN": 182.0, "PBEsol": 170.5, "LDA": 166.2, "HSE06": 200.1, "RPA@r²SCAN": 180.2}, {"member": "n = 1 (Hf30La2O63)", "r²SCAN+rVV10": 142.1, "r²SCAN": 151.9, "PBEsol": 144.7, "LDA": 144.4, "HSE06": 167.5}, {"member": "n = 2 (Hf28La4O62)", "note": "No value, as the reversed state distorted past our own limits for counting it as that phase, or changed its variant."}], "agreement": {"margin": 2.0, "all methods": {"on_each_member's_sign": {"agree": 2, "disagree": 0}, "on_each_pair's_order": {"agree": 1, "disagree": 0}}, "r²SCAN against r²SCAN+rVV10": {"on_each_member's_sign": {"agree": 2, "disagree": 0}, "on_each_pair's_order": {"agree": 1, "disagree": 0}, "mean_difference": 12.1, "mean_absolute_difference_as_percent_of_the_mean_size": 7.8, "mean_absolute_difference_in_changes_between_members_as_percent_of_their_mean_size": 17.6}, "PBEsol against r²SCAN+rVV10": {"on_each_member's_sign": {"agree": 2, "disagree": 0}, "on_each_pair's_order": {"agree": 1, "disagree": 0}, "mean_difference": 2.7, "mean_absolute_difference_as_percent_of_the_mean_size": 1.7, "mean_absolute_difference_in_changes_between_members_as_percent_of_their_mean_size": 0.8}, "LDA against r²SCAN+rVV10": {"on_each_member's_sign": {"agree": 2, "disagree": 0}, "on_each_pair's_order": {"agree": 1, "disagree": 0}, "mean_difference": 0.4, "mean_absolute_difference_as_percent_of_the_mean_size": 1.2, "mean_absolute_difference_in_changes_between_members_as_percent_of_their_mean_size": 14.8}, "HSE06 against r²SCAN+rVV10": {"on_each_member's_sign": {"agree": 2, "disagree": 0}, "on_each_pair's_order": {"agree": 1, "disagree": 0}, "mean_difference": 28.9, "mean_absolute_difference_as_percent_of_the_mean_size": 18.7, "mean_absolute_difference_in_changes_between_members_as_percent_of_their_mean_size": 27.3}}}, {"quantity": "the barrier on the lowest free path found, in meV per formula unit", "methods_and_checks": ["DFT, from structures that the learned potential PET-MAD proposed. Each semilocal functional has its own relaxations, and any other method is a single point on those of r²SCAN+rVV10. A barrier is its top over the starting state, so it leaves out the larger climb from any lower structure on the way. On a free path the rows of atoms needn't reverse in step, so its barrier depends on the cell's size. The main method is r²SCAN+rVV10. The other methods have only the saddle that is highest in the main one. Barriers have no measured values. The nearest checks against measurements follow, for r²SCAN+rVV10. The steepest slope of a uniform reversal's energy against its polarisation, on the route where it's least, against the coercive fields along c of (111) HfO2 films with Ce, Y or Zr: 7.7 times as large on 5 values (mark 50%). This missed our marks. Films switch by nuclei and moving walls."], "members": [{"member": "n = 0 (Hf32O64)", "r²SCAN+rVV10": 60.9, "r²SCAN": 65.4, "PBEsol": 60.0, "LDA": 59.7}, {"member": "n = 1 (Hf30La2O63)", "r²SCAN+rVV10": 50.5, "r²SCAN": 45.5, "PBEsol": 43.7, "LDA": 48.5, "HSE06": 39.7}, {"member": "n = 2 (Hf28La4O62)", "note": "Not every route had a reversed state to search towards. Its own record lists a doubt. The cell that is listed as the polar phase is strongly distorted, and lies 31% of the way to the antipolar phase.", "r²SCAN": 98.8, "PBEsol": 94.4, "LDA": 100.8, "HSE06": 92.3}]}, {"quantity": "the polarisation that reverses by the tetragonal structure, in μC/cm²", "methods_and_checks": ["DFT, from structures that the learned potential PET-MAD proposed. Each semilocal functional has its own relaxations, and any other method is a single point on those of r²SCAN+rVV10. The nearest checks against measurements follow, for r²SCAN+rVV10. The polarisation by the tetragonal route, against spontaneous ones inferred from Y-doped HfO2 films: 12% off on 3 values (mark 20%). This met our marks. That polarisation, against √3 times the remanent one of (111) HfO2 films with Ce, Y or Zr: 2.1 times as large on 5 values (mark 20%); the changes are 46% off; 2 of 2 go the right way. This missed our marks. A remanent value counts only the part of a film that is polar and switches."], "members": [{"member": "n = 0 (Hf32O64)", "r²SCAN+rVV10": 53.9, "r²SCAN": 52.2, "PBEsol": 54.4, "LDA": 56.9}, {"member": "n = 1 (Hf30La2O63)", "r²SCAN+rVV10": 50.7, "r²SCAN": 48.5, "PBEsol": 50.5, "LDA": 53.0}, {"member": "n = 2 (Hf28La4O62)", "note": "Its own record lists a doubt. The cell that is listed as the polar phase is strongly distorted, and lies 31% of the way to the antipolar phase.", "r²SCAN": 38.8, "PBEsol": 40.0, "LDA": 41.2}]}, {"quantity": "the polarisation that reverses across the cation planes, in μC/cm²", "methods_and_checks": ["DFT, from structures that the learned potential PET-MAD proposed. Each semilocal functional has its own relaxations, and any other method is a single point on those of r²SCAN+rVV10. The nearest checks against measurements follow, for r²SCAN+rVV10. The polarisation by the tetragonal route, against spontaneous ones inferred from Y-doped HfO2 films: 12% off on 3 values (mark 20%). This met our marks. That polarisation, against √3 times the remanent one of (111) HfO2 films with Ce, Y or Zr: 2.1 times as large on 5 values (mark 20%); the changes are 46% off; 2 of 2 go the right way. This missed our marks. A remanent value counts only the part of a film that is polar and switches."], "members": [{"member": "n = 0 (Hf32O64)", "r²SCAN+rVV10": 68.2, "r²SCAN": 69.3, "PBEsol": 67.7, "LDA": 67.4}, {"member": "n = 1 (Hf30La2O63)", "r²SCAN+rVV10": 63.5, "r²SCAN": 65.1, "PBEsol": 64.0, "LDA": 63.6}, {"member": "n = 2 (Hf28La4O62)", "note": "No value, as the reversed state distorted past our own limits for counting it as that phase, or changed its variant."}], "agreement": {"margin": 0.3, "all methods": {"on_each_member's_sign": {"agree": 2, "disagree": 0}, "on_each_pair's_order": {"agree": 1, "disagree": 0}}, "r²SCAN against r²SCAN+rVV10": {"on_each_member's_sign": {"agree": 2, "disagree": 0}, "on_each_pair's_order": {"agree": 1, "disagree": 0}, "mean_difference": 1.35, "mean_absolute_difference_as_percent_of_the_mean_size": 2.1, "mean_absolute_difference_in_changes_between_members_as_percent_of_their_mean_size": 10.6}, "PBEsol against r²SCAN+rVV10": {"on_each_member's_sign": {"agree": 2, "disagree": 0}, "on_each_pair's_order": {"agree": 1, "disagree": 0}, "mean_difference": 0.0, "mean_absolute_difference_as_percent_of_the_mean_size": 0.8, "mean_absolute_difference_in_changes_between_members_as_percent_of_their_mean_size": 21.3}, "LDA against r²SCAN+rVV10": {"on_each_member's_sign": {"agree": 2, "disagree": 0}, "on_each_pair's_order": {"agree": 1, "disagree": 0}, "mean_difference": -0.35, "mean_absolute_difference_as_percent_of_the_mean_size": 0.7, "mean_absolute_difference_in_changes_between_members_as_percent_of_their_mean_size": 19.1}}}]}